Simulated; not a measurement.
{"formula": "Pt4Cu4Au5", "space_group": "I4/m", "property": "electric field gradients and quadrupole couplings", "method": {"name": "r²SCAN", "program": "dft", "known_error": "These runs use's own PAW data, which differ from the ground state's."}, "notes": ["The gradients are for atoms at rest. Vzz is the tensor's principal value of largest size. A coupling is the size of eQVzz/h, for the isotope's tabulated quadrupole moment Q (Stone, IAEA, INDC(NDS)-0833, 2021). A site's number counts its element's sites in the structure's order.", "Spin–orbit coupling is left out, which can move the gradients at and beside Pt and Au. In our tests it moved some heavy elements' by next to nothing, and Bi's in Bi₂Se₃ by over half.", "We haven't compared a gradient at Pt with measurement, so the known error doesn't cover it."], "caution": "Some of these results are doubtful; see the notes after them.", "values": {"sites": {"Pt": {"Vzz_1e21_V_per_m2": 4.68, "asymmetry": 0.12}, "Cu": {"Vzz_1e21_V_per_m2": -0.87, "asymmetry": 0.28, "isotope": "63Cu", "quadrupole_coupling_size_MHz": 4.63, "highest_NQR_line_MHz": 2.35}, "Au1": {"Vzz_1e21_V_per_m2": -7.85, "asymmetry": 0.0, "Vzz_axis": "along c", "isotope": "197Au", "quadrupole_coupling_size_MHz": 104, "highest_NQR_line_MHz": 51.9}, "Au2": {"Vzz_1e21_V_per_m2": 6.97, "asymmetry": 0.72, "Vzz_axis": "at right angles to c", "isotope": "197Au", "quadrupole_coupling_size_MHz": 92.2, "highest_NQR_line_MHz": 49.9}}}, "structure": {"cell": {"a": 9.918, "c": 3.976}, "sites": [["Pt", "8h", 0.0806, 0.384, 0], ["Cu", "8h", 0.1524, 0.766, 0], ["Au", "2a", 0, 0, 0], ["Au", "8h", 0.3047, 0.5498, 0]], "relaxed_in": "r²SCAN", "starting_structure": "a calculated one from the Alexandria database"}, "ground_state": {"method": "r²SCAN", "program": "dft", "energy_above_hull_meV_per_atom": 57, "magnetic_order": "none"}, "notes_on_the_results": {"notes": ["By Löwdin's projections in the DFT code, Au1's d orbitals hold 9.75 electrons, and dxy + dx²−y² − (dxz + dyz)/2 − dz² is +0.01, with z along the axis of Vzz; Au2's d orbitals hold 9.73 electrons, and dxy + dx²−y² − (dxz + dyz)/2 − dz² is −0.02, with z along the axis of Vzz. These counts move charge from anions to cations, so they compare only between sites with like neighbours, and to about 0.03 electron. A positive imbalance makes Vzz more positive, but uneven p orbitals, which aren't counted, often outweigh it.", "The gradient at Pt is what is left of large parts that cancel.", "The gradient at Au1 and Au2 is less sure than the known error says. Those of linear gold(I) were 11 to 38% too small, and those of square-planar gold(III) up to 1.9 mm/s off, most of all where the measured one is near zero.", "At Pt and Cu, a coarser mesh of k-points may change the gradient by up to a quarter, or by 0.04 × 10²¹ V/m² where it is small."]}, "run_times": {"this_property": ["r²SCAN single point with electric field gradients (13 atoms, 1,029 k-points): 2.0 min on 4 vCPUs (Intel Xeon).", "r²SCAN single point with electric field gradients on a coarser k-mesh as a check (13 atoms, 648 k-points): 93 s on 4 vCPUs (Intel Xeon).", "r²SCAN single point (13 atoms, 648 k-points): 27 s on 16 vCPUs (Intel Xeon).", "Together these used 21 vCPU-minutes."]}}